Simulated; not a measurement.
{"formula": "Au2Ge3", "space_group": "P6_3/mmc", "property": "relaxed structure and formation energy", "method": {"name": "r²SCAN", "program": "our DFT code", "known_error": "On alloys and other crystals with few anions or none in our tests, it missed measured formation enthalpies by 0.05 eV per atom and volumes by 1.5% on average. Its competing phases and elements may have used any of our builds. Put on one zero, their energies agreed within 0.13 meV per atom in nine of ten, but about one magnetic run in fifty ended in another state."}, "notes": ["A learned potential took the relaxation's first steps, and DFT finished it. No distortion of lower symmetry was looked for, except any that an order of spins or orbitals brings, so the crystal may be unstable against one.", "The values with spin–orbit coupling rest on a further run, with no atom moved. All the others leave it out. In our tests on six compounds, our DFT code and VASP differed by 0.01 eV per atom on average in the coupling's effect on the formation energy.", "The hull is built from a list of measured and predicted phases of these elements, in the same method. Most of those were relaxed by a learned potential and then loosely by DFT, which in a few left the potential's cell as it was.", "In our tests the cohesive energies of 22 transition metals missed by 0.4 eV per atom on average, and a compound carries its elements' errors in proportion.", "The states at the Fermi level are averaged over about 0.1 eV.", "A label such as Ge1 counts that element's sites, in the structure's order.", "The formation energy is relative to fcc Au and diamond Ge.", "Our list of phases has no other structure of this formula, so none was compared."], "values": {"formation_energy_eV_per_atom": 0.162, "energy_above_hull_meV_per_atom": 162, "cohesive_energy_eV_per_atom": 3.53, "band_gap_eV": 0.0, "states_at_fermi_level_per_eV_per_atom": 0.36, "unenhanced_sommerfeld_coefficient_mJ_per_K2_per_mol_of_atoms": 0.84, "density_g_per_cm3": 10.15, "volume_Å3_per_atom": 20.02, "magnetic_order": "none", "formation_energy_with_spin_orbit_eV_per_atom": 0.141, "band_gap_with_spin_orbit_eV": 0.0, "states_at_fermi_level_with_spin_orbit_per_eV_per_atom": 0.37, "dimensions_of_bonding": 3, "is_polar": false, "nearest_neighbours_Å": {"Au–Ge": 2.62}, "neighbours": {"Au": "7 Ge (3 at 2.62, 1 at 2.65 and 3 at 2.84 Å) and 1 Au at 2.80 Å", "Ge1": "6 Au at 2.84 Å", "Ge2": "4 Au (3 at 2.62 and 1 at 2.65 Å) and 3 Ge at 3.05 Å"}, "lowest_mixture_of_other_formulas": [{"formula": "Ge", "share_of_atoms": 0.6}, {"formula": "Au", "share_of_atoms": 0.4}], "energy_above_that_mixture_meV_per_atom": 162}, "structure": {"cell": {"a": 4.284, "c": 12.6}, "sites": [["Au", "4f", "1/3", "2/3", 0.139], ["Ge", "2b", 0, 0, 0.25], ["Ge", "4f", "1/3", "2/3", 0.571]], "relaxed_in": "r²SCAN", "before_relaxation": {"source": "a calculated one from the Alexandria database", "space_group": "P6_3/mmc", "cell": {"a": 4.361, "c": 12.599}, "sites": [["Au", "4f", "1/3", "2/3", 0.1373], ["Ge", "2b", 0, 0, 0.25], ["Ge", "4f", "1/3", "2/3", 0.5754]]}}, "notes_on_the_results": {"notes": ["The relaxed crystal is itself among the listed phases, one from Alexandria.", "No lower state came from starting with parallel spins."]}, "run_times": {"relaxation_and_ground_state": ["The learned potential PET-MAD, first guess at the structure, which DFT may not use (10 atoms): 9 s on 4 vCPUs (AMD EPYC).", "Our DFT code, r²SCAN single point, 5 runs (10 atoms): from 6 s (192 k-points, spin-polarised, light settings) to 22 s (576 k-points) on 4 vCPUs, summing to 63 s.", "Our DFT code, r²SCAN relaxation (10 atoms, 243 k-points, 6 steps): 26 s on 4 vCPUs (Intel Xeon).", "Our DFT code, r²SCAN relaxation (10 atoms, 576 k-points, 5 steps): 7 s on 16 vCPUs (AMD EPYC).", "Our DFT code, r²SCAN single point with band energies (10 atoms, 324 k-points, bands at 120 k-points): 6 s on 16 vCPUs (AMD EPYC).", "Our DFT code, r²SCAN single point with density of states (10 atoms, 147 k-points, 1,176-point k-mesh for the density of states): 31 s on 4 vCPUs (Intel Xeon).", "Our DFT code, r²SCAN+SOC single point with density of states (10 atoms, 147 k-points, 1,176-point k-mesh for the density of states): 16 s on 16 vCPUs (AMD EPYC).", "Together these used 16 vCPU-minutes."]}}